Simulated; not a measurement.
{"formula": "Sc4CoRh", "space_group": "C2/c", "property": "relaxed structure and formation energy", "method": {"name": "r²SCAN", "program": "dft", "known_error": "On magnetic metals in our tests, it missed measured formation enthalpies by 0.08 eV per atom and volumes by 2% on average. Its competing phases and elements may have used any of our builds. Put on one zero, their energies agreed within 0.13 meV per atom in nine of ten, but about one magnetic run in fifty ended in another state."}, "notes": ["A learned potential took the relaxation's first steps, and DFT finished it. No distortion of lower symmetry was looked for, except any that an order of spins or orbitals brings, so the crystal may be unstable against one.", "The hull is built from a list of measured and predicted phases of these elements, in the same method. Most of those were relaxed by a learned potential and then loosely by DFT, which in a few left the potential's cell as it was.", "In our tests the cohesive energies of 22 transition metals missed by 0.4 eV per atom on average, and a compound carries its elements' errors in proportion.", "The states at the Fermi level are averaged over about 0.1 eV.", "A label such as Sc1 counts that element's sites, in the structure's order.", "The formation energy is relative to hcp Sc (ferromagnetic in r²SCAN, unlike the real metal; the moments lower that metal by about 40 meV per Sc atom), ferromagnetic fcc Co (lower in r²SCAN than its usual form) and fcc Rh.", "Our list of phases has no other structure of this formula, so none was compared.", "r²SCAN puts the magnetic metals Cr, Fe and Co too low in energy beside many of their compounds, so one that has been made can seem unstable, most of all where that element is among its competing phases. In our tests, the formation energies of CoSb, Co₂P, Zr₂Co, HfCo₂, FeGe, FeSi and Cr₃Si lay about 0.1 to 0.2 eV per atom above measured ones, but those of Pt's alloys with Cr or Fe (CrPt₃, FePt, FePt₃ and Fe₃Pt) lay about as far below.", "r²SCAN can give a metal moments that are too large, or that the real one lacks, and can choose the wrong order."], "caution": "Some of these results are doubtful; see the notes after them.", "structure": {"cell": {"a": 8.188, "b": 12.017, "c": 5.609, "beta": 121.47}, "sites": [["Sc", "8f", 0.1252, 0.1747, 0.0953], ["Sc", "8f", 0.2007, 0.4363, 0.2789], ["Co", "4e", 0, 1.0011, 0.25], ["Rh", "4e", 0, 0.6405, 0.25]], "relaxed_in": "r²SCAN", "before_relaxation": {"source": "a calculated one from the Alexandria database", "space_group": "C2/c", "cell": {"a": 8.217, "b": 12.041, "c": 5.617, "beta": 121.69}, "sites": [["Sc", "8f", 0.1249, 0.1767, 0.0955], ["Sc", "8f", 0.2023, 0.4363, 0.2856], ["Co", "4e", 0, 0.9999, 0.25], ["Rh", "4e", 0, 0.6389, 0.25]]}}, "values": {"formation_energy_eV_per_atom": -0.425, "energy_above_hull_meV_per_atom": 51, "cohesive_energy_eV_per_atom": 4.8, "band_gap_eV": 0.0, "states_at_fermi_level_per_eV_per_atom": 0.63, "unenhanced_sommerfeld_coefficient_mJ_per_K2_per_mol_of_atoms": 1.49, "density_g_per_cm3": 4.82, "volume_Å3_per_atom": 19.61, "magnetic_order": "antiferromagnetic", "kind_of_order_is_decided_in_this_method": true, "net_moment_μB_per_formula_unit": 0.0, "dimensions_of_bonding": 3, "is_polar": false, "nearest_neighbours_Å": {"Sc–Co": 2.61, "Sc–Rh": 2.7}, "neighbours": {"Sc1": "2 Co at 2.66 and 2.68 Å, 2 Rh at 2.75 and 2.77 Å and 8 Sc at 3.11 to 3.37 Å", "Sc2": "2 Co at 2.61 and 2.66 Å, 2 Rh at 2.70 and 2.91 Å and 9 Sc at 3.11 to 3.49 Å", "Co": "8 Sc (2 at 2.61, 4 at 2.66 and 2 at 2.68 Å) and 2 Co at 2.80 Å", "Rh": "8 Sc at 2.70 to 2.91 Å"}, "shortest_distances_of_other_pairs_Å": {"Co–Rh": 3.94}, "lowest_mixture_of_other_formulas": [{"formula": "Sc11Rh4", "space_group": "Fm-3m", "share_of_atoms": 0.529, "formation_energy_eV_per_atom": -0.601, "structure_is_by_analogy": true}, {"formula": "ScCo", "space_group": "Pm-3m", "share_of_atoms": 0.333, "formation_energy_eV_per_atom": -0.295, "structure_is_from": "the Materials Project"}, {"formula": "Sc57Rh13", "space_group": "Pm-3", "share_of_atoms": 0.137, "formation_energy_eV_per_atom": -0.427, "structure_is_from": "the Materials Project"}], "energy_above_that_mixture_meV_per_atom": 51}, "notes_on_the_results": {"notes": ["In a separate calculation of its elastic constants at 0 K, a strain lowered the structure's energy, so it came out mechanically unstable. These values are for it undistorted."]}, "run_times": {"relaxation_and_ground_state": ["The learned potential PET-OMat, first guess at the structure, which DFT may not use (12 atoms): 10 s on 4 vCPUs (AMD EPYC).", "r²SCAN single point, 2 runs (12 atoms): 20 s (192 k-points, light settings) and 26 s (40 k-points, spin-polarised) on 4 vCPUs (AMD EPYC).", "r²SCAN single point, 19 runs (spin-polarised): from 16 s (12 atoms, 192 k-points, light settings) to 73 s (24 atoms, 96 k-points, light settings) on 16 vCPUs (AMD EPYC), summing to 13 min.", "r²SCAN relaxation, 2 runs (spin-polarised): 40 s (12 atoms, 175 k-points, 6 steps) and 1.9 min (24 atoms, 192 k-points, 5 steps) on 16 vCPUs (AMD EPYC).", "r²SCAN single point with band energies (24 atoms, 192 k-points, bands at 167 k-points, spin-polarised): 1.8 min on 16 vCPUs (AMD EPYC).", "Together these used 4.8 vCPU-hours."]}}